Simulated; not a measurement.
{"formula": "TlCu2TaS4", "space_group": "Ama2", "property": "dielectric response", "method": {"name": "r²SCAN perturbation theory, at 0 K", "program": "dft", "known_error": "In our tests against measurements, in r²SCAN, electronic permittivities over 5, in transition metals' compounds, were typically 16% too high (12 crystals)."}, "notes": ["Our six compounds of Cu had electronic permittivities 15 to 38% too high.", "The indices and the reflectance, at normal incidence, hold well below the gap and above the vibrations, and the polarisability is by Clausius and Mossotti's relation. A single permittivity is a mean over directions, and the single index and the reflectance follow from the mean electronic permittivity. The principal indices are listed lowest first, and the birefringence is their spread.", "Tensors have x along a and y in the plane of a and b, and a Born tensor is that of the atom at its site's listed position, with a row for each direction of the field. An element's sites are numbered in the structure's order.", "The listed frequencies are harmonic, at Γ and transverse, with each degenerate set given once, and a negative one is imaginary. Stability away from Γ wasn't calculated.", "The values leave out spin–orbit coupling.", "The remaining notes are on the crystal's structure and ground state.", "r²SCAN puts Cu's and Ag's filled d levels too high, so such a compound's gap is typically 0.6 to 1.1 eV too narrow, and can close.", "With spin–orbit coupling a gap in r²SCAN is usually too narrow, so it needn't be nearer the real one than the gap without."], "caution": "Some of these results are doubtful; see the notes after them.", "structure": {"cell": {"a": 7.418, "b": 18.394, "c": 5.521}, "sites": [["Tl", "4b", 0.25, 0.1815, 0], ["Cu", "4a", 0, 0, 0.2263], ["Cu", "4b", 0.25, 0.394, 0.2082], ["Ta", "4b", 0.25, 0.3885, 0.7078], ["S", "4b", 0.25, 0.2909, 0.4538], ["S", "4b", 0.25, 0.493, 0.4713], ["S", "8c", 0, 0.394, 0.9524]], "relaxed_in": "r²SCAN", "starting_structure": "a calculated one from the Materials Project"}, "values": {"static_permittivity": null, "electronic_permittivity": 6.0, "ionic_permittivity": null, "refractive_index": 2.45, "principal_refractive_indices": [2.401, 2.405, 2.543], "birefringence": 0.143, "reflectance_below_the_gap": 0.177, "electronic_polarisability_Å3_per_formula_unit": 28.1, "static_permittivity_tensor": null, "electronic_permittivity_tensor": [[5.78, 0, 0], [0, 5.76, 0], [0, 0, 6.47]], "born_charges_e": [{"site": "Tl", "mean": 2.14, "tensor": [[2.16, 0, 0], [0, 2.19, -0.03], [0, -0.03, 2.07]]}, {"site": "Cu1", "mean": 0.22, "tensor": [[0.15, 0.23, 0], [0.24, 0.06, 0], [0, 0, 0.46]]}, {"site": "Cu2", "mean": 0.29, "tensor": [[0.49, 0, 0], [0, 0.45, -0.07], [0, -0.09, -0.07]]}, {"site": "Ta", "mean": 2.2, "tensor": [[1.95, 0, 0], [0, 1.85, 0.42], [0, 0.63, 2.8]]}, {"site": "S1", "mean": -1.69, "tensor": [[-0.79, 0, 0], [0, -2.33, -0.89], [0, -1.24, -1.96]]}, {"site": "S2", "mean": -0.86, "tensor": [[-0.37, 0, 0], [0, -1.46, 0.62], [0, 0.55, -0.76]]}, {"site": "S3", "mean": -1.15, "tensor": [[-1.8, -0.06, 0.44], [-0.04, -0.38, 0.01], [0.78, 0.17, -1.27]]}], "infrared_active_frequencies_cm-1": [-19, 22, 23, 31, 37, 46, 55, 77, 89, 90, 97, 114, 120, 123, 161, 175, 183, 184, 192, 209, 210, 217, 221, 235, 255, 257, 264, 270, 282, 398, 398, 412, 416, 423, 428, 432], "permittivity_that_each_adds": null, "other_optical_frequencies_cm-1": [-7, 49, 84, 89, 124, 193, 243, 282, 412], "highest_polar_longitudinal_frequency_cm-1": 436}, "ground_state": {"method": "r²SCAN", "program": "dft", "energy_above_hull_meV_per_atom": 0, "magnetic_order": "none"}, "notes_on_the_results": {"notes": ["The static permittivity is too unsure to count as a result. A polar vibration, at 19i cm⁻¹, is too near zero to tell whether the crystal would distort, since for such a vibration a real frequency under 20 cm⁻¹ can't be told from an imaginary one. From the electrons and the real vibrations alone, the static permittivity would be 6.35 along a, 12.8 along b and 20.5 along c, with a mean of 13.2. That leaves out a polar vibration that came out imaginary or at zero, so a real crystal's value may be far higher for a field along that vibration's dipole.", "The lowest optical vibration's kinetic energy is 60% Tl, 21% S and 12% Ta, and the highest one's 96% S.", "By site, the lowest vibration's kinetic energy is 60% Tl, 15% S1 and 12% Ta."]}, "run_times": {"this_property": ["r²SCAN DFPT Γ-point phonons, permittivity and Born charges with their ground state (16 atoms, 48 k-points, further k-points of its own for the field's response): 1.8 min on 16 vCPUs (Intel Xeon).", "r²SCAN DFPT Γ-point phonons with their ground state (16 atoms, 162 k-points): 3.7 min on 16 vCPUs (Intel Xeon).", "Together these used 87 vCPU-minutes."]}}